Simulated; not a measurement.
{"material": "P6₃/mmc Ru(0001) on R-3m Bi(0001)", "family": "joints between two conductors", "design": {"substrate": "Bi", "film": "Ru", "fit": 1}, "method": "One abrupt interface between two stoichiometric slabs in vacuum, at 0 K, with the film strained to the substrate. Indices are on the axes of each space group's standard setting. Each crystal was relaxed beforehand in r²SCAN+rVV10 in VASP. The learned potential PET-MAD ranked its faces and endings, and with D3 chose the arrangement, and but for magnetic metals and some other magnets set the film's thinning and inner displacements and each slab's far face, which DFT holds as they are. r²SCAN+rVV10 in our DFT code (PAW, 480 eV, dipole correction) relaxed up to 6 Å on each side of the interface, and the same atoms of each slab alone, for up to three pairs of endings. The values are those of the pair with the highest work of separation less the cost of its two cuts, which is the potential's less what the bare slabs gain in DFT.", "check_against_measurements": {"summary": "The works were compared with published values for 30 pairs. The 6 pairs of solid elements, whose values rest on estimated surface energies, were 0.27 J/m² off (root mean square), but the 24 of a metal on a carbide, nitride or boride, mostly measured as liquid drops and then raised by 28% (the median by which the solid metals' calculated surface energies exceed their liquids' measured surface tensions), were 1.3 J/m² too high on average, and their differences hardly beat predicting none (1.15 against 1.26 J/m²). The work functions of 41 faces, nearly all of elements, were 0.31 eV off, and 0.11 eV too low on average. Works between other compounds, and the distance, are unchecked. About a fifth of the library was added after this comparison: most of its magnets, ordered alloys and semimetals, every crystal of over 24 atoms, and those with Pr, Nd or a noble gas.", "properties": {"work of separation": {"bar": "missed, with an error in a change of 1.18 J/m², against a bar of 0.45 and 1.44 for predicting no change", "least_change_taken_as_resolved": "1.45 J/m²"}, "contact potential": {"bar": "missed, with an error in a change of 0.41 eV, against a bar of 0.30 and 0.82 for predicting no change", "least_change_taken_as_resolved": "0.45 eV"}}}, "warnings": ["Nothing tests how far the two crystals would react in time, or whether this interface could be grown. Other faces, endings or oxygen contents can give very different values."], "caution": "Some of these results are doubtful; see the notes after them.", "substrate": {"formula": "Bi", "space_group": "R-3m", "lattice_lengths_A": [4.524, 4.524, 12.052], "face": "(0001)", "cells_in_the_ending": 1, "outer_planes_before_relaxing": "Bi, Bi at 1.6 Å", "bare_work_function_eV": 4.11}, "film": {"formula": "Ru", "space_group": "P6_3/mmc", "lattice_lengths_A": [2.699, 2.699, 4.267], "face": "(0001)", "cells_in_the_ending": 1, "outer_planes_before_relaxing": "Ru, Ru at 2.1 Å", "note": "The lattice lengths are the unstrained crystal's, and the bare levels the strained film's.", "bare_work_function_eV": 5.25}, "fit": "3 cells of Ru(0001) on 1 of Bi(0001), with [01-10] along [1-210], in 17.7 Å² and 24 atoms; the film is strained by −3.2% and −3.2% in the plane and +1.6% along its normal", "values": {"work_of_separation_J_per_m2": 1.62, "shortest_distance_across_A": 2.83, "contact_potential_eV": 1.14}, "standard_errors": {}, "definitions": {"work_of_separation_J_per_m2": "The energy to part the interface into two relaxed slabs, with the film still strained.", "shortest_distance_across_A": "The shortest distance between an atom of the substrate and one of the film.", "contact_potential_eV": "The film's work function less the substrate's, on the bare faces that join."}, "search": ["the learned potential PET-MAD, with D3's dispersion, relaxed 32 placings, and has a work of separation of 1.53 J/m² for this one", "Bi ends, before relaxing and in one cell of its face, in Bi, Bi at 1.6 Å", "Ru ends, before relaxing and in one cell of its face, in Ru, Ru at 2.1 Å"], "other_endings": [], "bonding": "shortest distance across 2.83 Å (Ru–Bi, the film's atom first); contacts within 1.17 times their covalent radii and 0.7 Å of both atoms' shortest: Ru–Bi 16.9 per nm² at 2.83–2.95 Å", "structure": {"cell_A": [[4.524, 0.0, 0.0], [-2.262, 3.918, 0.0], [0.0, 0.0, 36.0]], "symbols": "Bi Bi Bi Bi Bi Bi Ru Ru Ru Ru Ru Ru Ru Ru Ru Ru Ru Ru Ru Ru Ru Ru Ru Ru", "substrate_atoms": 6, "positions_from_the_learned_potential_A": [[-0.01, 2.62, 6.54], [4.52, 0.01, 8.14], [2.26, 1.3, 10.68], [0.01, 2.61, 12.31], [4.46, 0.01, 14.62], [2.21, 1.33, 16.3], [2.1, 1.53, 29.46], [1.34, 2.83, 27.37], [2.1, 1.53, 25.19], [1.34, 2.83, 23.05], [2.1, 1.53, 20.85], [1.34, 2.84, 18.76], [-0.16, 2.83, 29.46], [1.34, 0.22, 27.37], [-0.16, 2.83, 25.19], [1.34, 0.22, 23.04], [-0.16, 2.83, 20.87], [1.33, 0.21, 18.77], [4.36, 0.22, 29.46], [3.61, 1.53, 27.37], [4.36, 0.22, 25.19], [3.6, 1.53, 23.05], [4.36, 0.22, 20.88], [3.62, 1.53, 18.77]], "relaxed_positions_A": [[-0.01, 2.62, 6.54], [4.52, 0.01, 8.14], [2.26, 1.3, 10.68], [-0.05, 2.64, 12.35], [4.53, 0.03, 14.59], [2.22, 1.39, 16.32], [2.11, 1.48, 29.5], [1.35, 2.79, 27.4], [2.11, 1.48, 25.23], [1.35, 2.79, 23.04], [2.11, 1.48, 20.86], [1.36, 2.79, 18.77], [-0.15, 2.79, 29.5], [1.35, 0.18, 27.4], [-0.15, 2.79, 25.23], [1.35, 0.18, 23.04], [-0.15, 2.79, 20.88], [1.35, 0.17, 18.78], [4.37, 0.18, 29.5], [3.61, 1.48, 27.4], [4.37, 0.18, 25.23], [3.61, 1.49, 23.04], [4.37, 0.17, 20.89], [3.63, 1.48, 18.78]], "largest_force_eV_per_A": 0.012}, "notes_on_the_results": {"warnings": ["Bi has few states at its Fermi level, which its faces, strain or doping can therefore move, and it's calculated without spin–orbit coupling."]}, "run_times": ["structure search with the learned potential PET-MAD and D3 (24 atoms): 48 s on 16 vCPUs (AMD EPYC).", "r²SCAN+rVV10 relaxation of a slab in our DFT code, 3 runs (6 to 24 atoms): 20 to 78 s each on 16 vCPUs (Intel Xeon).", "r²SCAN+rVV10 single point of a slab in our DFT code, 3 runs (6 to 24 atoms): 25 to 310 s each on 16 vCPUs (Intel Xeon)."]}